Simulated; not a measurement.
{"formula": "MnGeP2", "space_group": "I-42d", "property": "relaxed structure and ground state", "method": {"name": "LAK", "program": "VASP 6.6.1", "in_general": "The crystal is relaxed with density functional theory in VASP, a plane-wave PAW code, using LAK, a meta-GGA functional, with spin. DFT starts from a learned potential's guess (PET-MAD or PET-OMat) where that lies near the starting structure, and from the starting structure too where the guess goes far. A few collinear magnetic orders are tried wherever a moment survives, and the relaxation keeps the starting symmetry unless such an order lowers it. All this is at 0 K, for perfectly ordered crystals, without zero-point energy, spin–orbit coupling, a Hubbard U or long-range dispersion forces. VASP gives the energies, forces and stresses, and our own optimiser moves the atoms and the cell, with the stress corrected for the finite cutoff."}, "structure": {"cell": {"a": 5.664, "c": 10.801}, "sites": [["Mn", "4a", 0, 0, 0], ["Ge", "4b", 0, 0, 0.5], ["P", "8d", 0.267, 0.25, 0.125]], "relaxed_in": "LAK", "starting_structure": "a calculated one from the Alexandria database", "before_relaxation": {"space_group": "I-42d", "cell": {"a": 5.5, "c": 10.689}, "sites": [["Mn", "4a", 0, 0, 0], ["Ge", "4b", 0, 0, 0.5], ["P", "8d", 0.2387, 0.25, 0.125]]}}, "values": {"volume_Å3_per_atom": 21.66, "density_g_per_cm3": 3.63, "formation_energy_eV_per_atom": -0.322, "band_gap_eV": 1.5, "least_direct_gap_eV": 1.84, "magnetic_order": "antiferromagnetic", "net_spin_moment_μB_per_formula_unit": 0.0, "largest_atomic_spin_moment_μB": 4.11}, "notes_on_the_results": {"notes": ["Relaxed MnGeP₂: space group I-42d, 8 atoms in the primitive cell, 21.66 Å³ per atom, 3.63 g/cm³", "Neighbours: Mn has 4 P at 2.47 Å [MnP₄ tetrahedron, angles 107 to 114°]. Ge has 4 P at 2.36 Å [GeP₄ tetrahedron]. P has 2 Ge at 2.36 Å and 2 Mn at 2.47 Å. The shortest Mn–Mn distance is 3.91 Å, Mn–Ge 3.91 Å and Ge–Ge 3.91 Å.", "Formation energy: −0.322 eV per atom, from antiferromagnetic δ-Mn (space group Im-3m, not its usual form), Ge (space group Fd-3m) and black P (space group Cmce; measured enthalpies usually start from red P or else from white P, which lies higher).", "Magnetism: antiferromagnetic, with no net moment. Spins are opposed in all of the Mn–Mn pairs at 3.91 Å and in none at 5.66 Å. The spins form alternating (001) layers, 2.7 Å apart. The moments within atomic spheres, whose radii are about 0.4 of each atom's shortest bond and so grow with it, are Mn ±4.11 μB.", "This is the lowest state found from six collinear starts. On the structure relaxed from parallel spins, rougher runs with fewer k-points give the states these energies in meV per Mn, by the share of Mn–Mn pairs that are opposed: this order (all at 3.94 Å and none at 5.70 Å), −122; 3/4 at 3.94 Å and half at 5.70 Å, −101; half at 3.94 Å and none at 5.70 Å, −68; half at 3.94 Å and all at 5.70 Å, −68; parallel, 0. With each relaxed and with the full k-points, this state lies 130 meV per Mn below parallel spins. The list leaves out further states, from −50 up.", "Band gap (LAK): 1.50 eV, indirect, from Γ to the zone-boundary point k = (0, 0, 1). The least direct gap is 1.84 eV, at a point near k = (0.22, 0.06, 1). Here k is in the reciprocal axes of the conventional cell."]}, "run_times": {"this_calculation": ["The learned potential PET-OMat, first guess at the structure, which DFT may not use (8 atoms): 13 s on 4 vCPUs (AMD EPYC).", "VASP, LAK single point, 8 runs (spin-polarised): from 2.1 min (8 atoms, 75 k-points, light settings) to 11 min (16 atoms, 32 k-points, light settings) on 4 vCPUs, summing to 38 min.", "VASP, LAK single point, 4 runs (spin-polarised): from 3.5 min to 5.1 min (both of those: 16 atoms, 32 k-points, light settings) on 16 vCPUs, summing to 17 min.", "The learned potential PET-OMat, finite-difference Hessian to precondition DFT's relaxation, 2 runs (8 atoms): 10 to 11 s each on 4 vCPUs (AMD EPYC).", "VASP, LAK relaxation, 2 runs (8 atoms, spin-polarised): 7.1 min (32 k-points, 4 steps) and 12 min (147 k-points, 5 steps) on 16 vCPUs.", "VASP, LAK single point with band energies (8 atoms, 147 k-points, bands at 104 k-points, spin-polarised): 7.5 min on 16 vCPUs (Intel Xeon).", "Together these used 14 vCPU-hours."]}}